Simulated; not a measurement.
{"property": "energy of a planar fault in a random alloy", "host": "Si", "host_structure": "diamond-cubic", "alloy": "Si(1−x)Ge(x) at x = 1", "fault": "intrinsic stacking fault on (1 1 1)", "series": ["The intrinsic stacking fault on (1 1 1) in diamond-cubic Si(1−x)Ge(x)"], "definition": "The energy is the excess over the same cell before it slips, for each unit of area. This is a pure end of the alloys' series, in their cell and settings, which are less converged than those of a pure crystal's own record.", "method": "r²SCAN, with plane waves and PAW, in a leaning periodic cell of 144 atoms with no vacuum, and one fault in its 20 Å. Its volume and atoms were relaxed. After each slip the atoms and the cell's height relaxed again. The plane waves faded out smoothly about a cutoff of 360 eV, with Gaussian smearing of 0.02 eV, and energies are taken to zero width. It was relaxed on 2×2×1 k-points, and its energy is on 3×3×2. The DFT code's search for lower electronic states ran on each final structure, and included magnetic ones. HSE06 and PBEsol repeated it as single points on r²SCAN's structures, at 300 and 300 eV. The structures were scaled by 0.998 for PBEsol, which brings the pure host to that functional's own volume. HSE06 took the coarser mesh, and its energies add r²SCAN's change from that to the finer one. There is no spin–orbit coupling, and no vibration or temperature.", "known_errors": "The changes from the pure host missed their check against six measured alloys, of Cu, Ag, Ni and Ge. All fell, as measured, but five fell too far, and the median error was 91% (19 mJ/m²). In Cu that can take the energy below zero, where the measured ones stay positive. The one semiconductor was GeSi, whose measured change is within its own error. Real alloys needn't be random. Denser k-meshes moved three metallic alloys' energies by about 2 mJ/m² or less, which is up to a third of a small one. Six pure metals in this short cell were within 3 mJ/m² of their own records, which is 16% for Ag. Dilute cells from different seeds can be alike, and then understate the error.", "fault_energy_mJ_per_m2": {"r2SCAN": 78.4, "HSE06": 68.9, "PBEsol": 69.5}, "agreement": "The methods agree on the sign. They span 9.5, or 13% of their mean size.", "at_the_fault_r2SCAN": {"on_the_coarser_mesh_mJ_per_m2": 78.5, "expansion_along_the_normal_ang": 0.037, "bonds_across_a_plane": {"Ge–Ge": {"count": 36.0, "mean_ang": 2.461}}}, "before_the_slip_r2SCAN": {"a_ang": 5.678, "a_over_the_host's": 1.043, "bonds_in_the_cell": {"Ge–Ge": {"count": 288.0, "mean_ang": 2.459}}, "mean_bader_charges_e": {"Ge": 0.0}, "cell_ang": [[12.046, -6.955, 0.0], [0.0, 13.909, 0.0], [0.0, 0.0, 19.67]], "atoms_ang": ["Ge 2.007 1.159 0.409", "Ge 4.015 4.636 0.409", "Ge 6.022 1.159 0.409", "Ge 8.030 4.636 0.409", "Ge 10.038 1.159 0.409", "Ge 0.000 11.591 0.409", "Ge 2.007 8.113 0.409", "Ge 4.015 -2.318 0.409", "Ge 6.022 8.113 0.409", "Ge 8.030 -2.318 0.409", "Ge 10.038 -5.796 0.409", "Ge 0.000 4.636 0.409", "Ge 2.008 1.159 2.869", "Ge 4.016 4.637 2.869", "Ge 6.023 1.159 2.869", "Ge 8.031 4.637 2.869", "Ge 10.039 1.159 2.869", "Ge 0.000 11.591 2.869", "Ge 2.008 8.114 2.869", "Ge 4.016 -2.318 2.869", "Ge 6.023 8.114 2.869", "Ge 8.031 -2.318 2.869", "Ge 10.039 -5.795 2.869", "Ge 0.000 4.637 2.869", "Ge 4.015 2.318 3.687", "Ge 6.022 5.795 3.687", "Ge 8.030 2.318 3.687", "Ge 10.038 5.795 3.687", "Ge 0.000 9.272 3.687", "Ge 2.007 -1.159 3.687", "Ge 4.015 9.272 3.687", "Ge 6.022 -1.159 3.687", "Ge 8.030 -4.637 3.687", "Ge 10.038 -1.159 3.687", "Ge 0.000 2.318 3.687", "Ge 2.007 5.795 3.687", "Ge 4.016 2.318 6.148", "Ge 6.023 5.796 6.148", "Ge 8.031 2.318 6.148", "Ge 10.039 5.796 6.148", "Ge 0.000 9.273 6.148", "Ge 2.008 -1.159 6.148", "Ge 4.016 9.273 6.148", "Ge 6.023 -1.159 6.148", "Ge 8.031 -4.636 6.148", "Ge 10.039 -1.159 6.148", "Ge 0.000 2.318 6.148", "Ge 2.008 5.796 6.148", "Ge 0.000 0.000 6.966", "Ge 2.007 3.477 6.966", "Ge 4.015 0.000 6.966", "Ge 6.022 3.477 6.966", "Ge 8.030 0.000 6.966", "Ge 10.038 3.477 6.966", "Ge 0.000 6.954 6.966", "Ge 2.007 10.432 6.966", "Ge 4.015 6.954 6.966", "Ge 6.022 -3.478 6.966", "Ge 8.030 6.954 6.966", "Ge 10.038 -3.478 6.966", "Ge 0.000 0.000 9.426", "Ge 2.008 3.478 9.426", "Ge 4.016 0.000 9.426", "Ge 6.023 3.478 9.426", "Ge 8.031 0.000 9.426", "Ge 10.039 3.478 9.426", "Ge 0.000 6.955 9.426", "Ge 2.008 10.432 9.426", "Ge 4.016 6.955 9.426", "Ge 6.023 -3.477 9.426", "Ge 8.031 6.955 9.426", "Ge 10.039 -3.477 9.426", "Ge 2.007 1.159 10.244", "Ge 4.015 4.636 10.244", "Ge 6.022 1.159 10.244", "Ge 8.030 4.636 10.244", "Ge 10.038 1.159 10.244", "Ge 0.000 11.591 10.244", "Ge 2.007 8.113 10.244", "Ge 4.015 -2.318 10.244", "Ge 6.022 8.113 10.244", "Ge 8.030 -2.318 10.244", "Ge 10.038 -5.796 10.244", "Ge 0.000 4.636 10.244", "Ge 2.008 1.159 12.705", "Ge 4.016 4.637 12.705", "Ge 6.023 1.159 12.705", "Ge 8.031 4.637 12.705", "Ge 10.039 1.159 12.705", "Ge 0.000 11.591 12.705", "Ge 2.008 8.114 12.705", "Ge 4.016 -2.318 12.705", "Ge 6.023 8.114 12.705", "Ge 8.031 -2.318 12.705", "Ge 10.039 -5.795 12.705", "Ge 0.000 4.637 12.705", "Ge 4.015 2.318 13.523", "Ge 6.022 5.795 13.523", "Ge 8.030 2.318 13.523", "Ge 10.038 5.795 13.523", "Ge 0.000 9.272 13.523", "Ge 2.007 -1.159 13.523", "Ge 4.015 9.272 13.523", "Ge 6.022 -1.159 13.523", "Ge 8.030 -4.637 13.523", "Ge 10.038 -1.159 13.523", "Ge 0.000 2.318 13.523", "Ge 2.007 5.795 13.523", "Ge 4.016 2.318 15.983", "Ge 6.023 5.796 15.983", "Ge 8.031 2.318 15.983", "Ge 10.039 5.796 15.983", "Ge 0.000 9.273 15.983", "Ge 2.008 -1.159 15.983", "Ge 4.016 9.273 15.983", "Ge 6.023 -1.159 15.983", "Ge 8.031 -4.636 15.983", "Ge 10.039 -1.159 15.983", "Ge 0.000 2.318 15.983", "Ge 2.008 5.796 15.983", "Ge 0.000 0.000 16.801", "Ge 2.007 3.477 16.801", "Ge 4.015 0.000 16.801", "Ge 6.022 3.477 16.801", "Ge 8.030 0.000 16.801", "Ge 10.038 3.477 16.801", "Ge 0.000 6.954 16.801", "Ge 2.007 10.432 16.801", "Ge 4.015 6.954 16.801", "Ge 6.022 -3.478 16.801", "Ge 8.030 6.954 16.801", "Ge 10.038 -3.478 16.801", "Ge 0.000 0.000 19.261", "Ge 2.008 3.478 19.261", "Ge 4.016 0.000 19.261", "Ge 6.023 3.478 19.261", "Ge 8.031 0.000 19.261", "Ge 10.039 3.478 19.261", "Ge 0.000 6.955 19.261", "Ge 2.008 10.432 19.261", "Ge 4.016 6.955 19.261", "Ge 6.023 -3.477 19.261", "Ge 8.031 6.955 19.261", "Ge 10.039 -3.477 19.261"]}, "run_times": ["r²SCAN relaxation of the perfect crystal, in the DFT code (2 atoms): 6 s on 8 vCPUs (AMD EPYC).", "r²SCAN relaxation and single point of the perfect alloy, in the DFT code (144 atoms): 401 s on 16 vCPUs (AMD EPYC).", "r²SCAN relaxation and single point of the alloy, slipped on one plane, in the DFT code (144 atoms): 288 s on 16 vCPUs (AMD EPYC).", "HSE06 single points on r²SCAN's structures, in the DFT code (144 atoms): 29 s on one H200.", "PBEsol search for the perfect crystal's volume, in the DFT code (2 atoms): 4 s on 8 vCPUs (AMD EPYC).", "PBEsol single points on r²SCAN's structures, in the DFT code, 2 runs (144 atoms): 84 to 117 s each on 16 vCPUs (AMD EPYC)."]}